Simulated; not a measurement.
{"formula": "PaNp2S6", "space_group": "Immm", "property": "Mössbauer parameters", "of": {"nucleus": "237Np"}, "method": {"name": "r²SCAN", "program": "dft", "known_error": "In our tests its isomer shifts missed 6 measured ones by 6 mm/s on average, of a range of 92."}, "notes": ["The parameters are for atoms at rest. They are calculated with harder PAW data than usual. Velocities are for the γ ray of 59.54 keV. The coupling is eQVzz, for the ground level's tabulated quadrupole moment Q of +3886 mb (Stone, IAEA, INDC(NDS)-0833, 2021).", "The isomer shift is against NpAl₂, from the density at the nucleus by a straight line that is fitted to the measured shifts of 6 sites. So few sites, of which only one is in a metal, make the known error itself unsure. The one of Np(VI) was missed by 16 mm/s when it was left out of the fit. We haven't compared this nucleus's calculated couplings with measured ones.", "Spin–orbit coupling is left out, which can move the gradients at and beside Pa and Np. In our tests it moved some heavy elements' by next to nothing, and Bi's in Bi₂Se₃ by over half.", "The gradients are those of the magnetic state, whose order, uneven filling of the orbitals or slight distortion can give a site a gradient or an asymmetry that the structure's symmetry forbids.", "The remaining notes are on the crystal's structure and ground state.", "Few compounds of Pa have been made, so a missing competing phase is likelier than usual.", "A partly filled 5f shell has several states in r²SCAN, and a calculation can end in one that is up to 0.1 eV per atom above the lowest, with another gap and another ranking of the magnetic orders.", "The ground state's moments on neptunium are the spins alone, without the orbital moments that spin–orbit coupling brings. The real moments on neptunium, and their order, may be quite different, or they may vanish.", "r²SCAN puts the filled 5f levels of protactinium and neptunium too high and the empty ones too low, which can close a gap, and then makes its magnetic order unreliable.", "r²SCAN can give a metal moments that are too large, or that the real one lacks, and can choose the wrong order."], "caution": "The crystal's structure or ground state is in some doubt; see the notes after the results.", "structure": {"cell": {"a": 4.68, "b": 6.527, "c": 13.629}, "sites": [["Pa", "2a", 0, 0, 0], ["Np", "4i", 0, 0, 0.3325], ["S", "4h", 0, 0.2608, 0.5], ["S", "8l", 0, 0.2496, 0.1627]], "relaxed_in": "r²SCAN", "starting_structure": "a calculated one from the Alexandria database"}, "values": {"sites": {"Np": {"isomer_shift_mm_per_s": 14, "quadrupole_coupling_mm_per_s": null}}}, "ground_state": {"method": "r²SCAN", "program": "dft", "energy_above_hull_meV_per_atom": 0, "magnetic_order": "ferromagnetic", "kind_of_order_is_decided_in_this_method": false}, "notes_on_the_results": {"notes": ["At Np the calculation gives a quadrupole coupling eQVzz of +10.65 mm/s, from Vzz = +5.44 towards a neighbouring S and η = 0.28, with Vzz in 10²¹ V/m².", "No quadrupole coupling is given as a value, since the f shell may be partly filled, and this calculation can't be relied on for which of its orbitals are filled.", "No hyperfine field is given, since at Np it usually comes mostly from the 5f electrons' orbital moment, which needs spin–orbit coupling.", "The remaining notes are on the crystal's structure and ground state.", "The magnetic order is undecided, since an order that lay near or below parallel spins in rougher runs has no final run on this structure.", "A distortion to a lower symmetry strains the crystal by up to 1.4% and shifts atoms by up to 0.02 Å, which is averaged out in the structure that is given."]}, "run_times": {"this_property": ["r²SCAN single point with electric field gradients (18 atoms, 540 k-points, spin-polarised, 800 eV cutoff): 11 min on 32 vCPUs (Intel Xeon).", "r²SCAN single point with electric field gradients (18 atoms, 288 k-points, spin-polarised, 800 eV cutoff): 17 min on 16 vCPUs (Intel Xeon).", "Together these used 10 vCPU-hours."]}}